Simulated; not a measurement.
{"formula": "BaMg2Se3", "space_group": "Immm", "property": "surface energy and band edges", "of": {"face": "(0 1 0)", "termination": "BaMg2Se3, with BaMg2Se3 at 2.73 Å beneath it as cut"}, "method": {"name": "r²SCAN+rVV10 on a slab, with HSE06 for the band edges that are marked so", "program": "dft", "known_error": "In our tests on ten faces, ionisation energies were on average 0.4 eV off in HSE06 and 0.8 in r²SCAN, and up to 1.1 and 1.7 too low (MgO), and seven faces' affinities 0.3 and 0.4 eV off on average, and up to 0.9 and 1.2; the surface energy is untested."}, "notes": ["The band edges are the crystal's own, and leave out the face's states in the gap.", "The cut breaks 7.0 Ba–Se (3.45 Å) and 7.0 Mg–Se (2.73 Å) bonds per nm², for the two new faces together.", "The slab is bare and stoichiometric. A learned potential (PET-OMat) chose its cut and starting positions, from which r²SCAN+rVV10 relaxed it, with its middle held. A reconstruction may have been missed.", "The remaining notes are on the crystal's structure and ground state.", "The gap in r²SCAN+rVV10 is typically 20 to 30% too narrow, by our tests."], "structure": {"cell": {"a": 4.222, "b": 5.46, "c": 13.593}, "sites": [["Ba", "2a", 0, 0, 0], ["Mg", "4i", 0, 0, 0.31], ["Se", "2c", 0.5, 0.5, 0], ["Se", "4j", 0.5, 0, 0.1963]], "relaxed_in": "r²SCAN+rVV10", "starting_structure": "a calculated one from the Alexandria database", "slab": {"atoms": 42, "thickness_A": 19.1, "surface_cell": {"a": 4.22, "b": 13.59, "gamma": 90.0}}}, "values": {"surface_energy_J_per_m2": 0.5, "ionisation_energy_eV": 5.04, "electron_affinity_eV": 3.07, "ionisation_energy_hse06_eV": 5.29, "electron_affinity_hse06_eV": 2.86, "gap_at_face_eV": 1.78, "filled_surface_states_above_valence_top_eV": 0.19, "tensile_surface_stress_averaged_over_directions_N_per_m": 1.0, "outer_atoms_move_out_from_slab_middle_A": {"Ba": -0.27, "Mg": -0.11, "Se": {"least": -0.12, "greatest": 0.18}}}, "ground_state": {"method": "r²SCAN+rVV10", "program": "dft", "energy_above_hull_meV_per_atom": 34, "magnetic_order": "none"}, "run_times": {"this_property": ["The learned potential PET-OMat, first guess at the structure, which DFT may not use (6 atoms): 8 s on 4 vCPUs (AMD EPYC).", "The learned potential PET-OMat, screening and relaxations of candidate slabs, 3 runs (at most 128 atoms): from 32 s (1 face) to 3.2 min (13 faces) on 16 vCPUs (AMD EPYC), summing to 4.5 min.", "r²SCAN+rVV10 relaxation in a fixed cell, 5 runs (cell with vacuum): from 13 s (18 atoms, 12 k-points, 5 steps) to 56 s (48 atoms, 6 k-points, 4 steps) on 16 vCPUs, summing to 2.6 min.", "r²SCAN+rVV10 relaxation in a fixed cell (12 atoms, 12 k-points, cell with vacuum, 4 steps): 39 s on 4 vCPUs (Intel Xeon).", "r²SCAN+rVV10 single point, 5 runs (cell with vacuum): from 16 s (30 atoms, 10 k-points) to 36 s (36 atoms, 4 k-points) on 16 vCPUs (Intel Xeon), summing to 2.4 min.", "r²SCAN+rVV10 single point, 8 runs: from 6 s (6 atoms, 90 k-points) to 31 s (18 atoms, 20 k-points, cell with vacuum) on 4 vCPUs (Intel Xeon), summing to 2.0 min.", "r²SCAN+rVV10 single point with band energies, 3 runs (cell with vacuum): from 26 s (18 atoms, 20 k-points, bands at 33 k-points) to 62 s (42 atoms, 10 k-points, bands at 21 k-points) on 16 vCPUs, summing to 2.3 min.", "r²SCAN+rVV10 single point with band energies, 2 runs (6 atoms, bands at 1 k-point): 6 s (72 k-points) and 9 s (48 k-points) on 4 vCPUs (Intel Xeon).", "HSE06 single point with band energies (6 atoms, 72 k-points, bands at 3 k-points): 13 s on 16 vCPUs (AMD EPYC).", "HSE06 single point, 3 runs (cell with vacuum): from 14 s (12 atoms, 9 k-points) to 2.1 min (36 atoms, 4 k-points) on 16 vCPUs (Intel Xeon), summing to 3.0 min.", "Together these used 4.2 vCPU-hours.", "These runs were for 3 cuts of its faces together."]}}